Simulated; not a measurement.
{"formula": "YOF", "space_group": "F-43m", "property": "Seebeck coefficient against doping and temperature", "of": {"carriers": "electrons"}, "method": {"name": "Boltzmann equation at a constant relaxation time, on r²SCAN's bands with spin–orbit coupling", "program": "The DFT code and BoltzTraP2 26.3.1", "known_error": "In our only tests with gaps over 1 eV in r²SCAN, on three oxides and TiCoSb, whose gaps reach 2.2 eV, it fell short of all 14 measured coefficients, typically by a third."}, "notes": ["BoltzTraP2 interpolated the bands from 184 k-points that symmetry leaves distinct, and misses further points near the edges by about 1 meV.", "Each mass is that of one parabolic band with as many electrons and the same conductivity or Seebeck coefficient.", "While one sign of carrier conducts, the coefficient depends on how the relaxation time changes with energy, and not on its length. The second set of values has scattering in proportion to the density of states, which in doped crystals missed measurements by more, nearly always falling short, and sometimes had the wrong sign.", "Doping only moves the Fermi level in the static crystal's bands, which is crude at 10²¹ per cm³. Phonon drag and polarons are left out, and whether the crystal can be so doped or so heated isn't calculated.", "The remaining notes are on the crystal's structure and ground state.", "The gap in r²SCAN is typically 20 to 30% too narrow, by our tests."], "caution": "Some of these results are doubtful; see the notes after them.", "values": {"net_doping_per_cm3": [1e+18, 1e+19, 1e+20, 1e+21], "seebeck_coefficient_microvolt_per_K": {"300 K": [-683, -485, -289, -118], "600 K": [-776, -578, -381, -193], "900 K": [-831, -633, -435, -243]}, "seebeck_coefficient_with_scattering_by_density_of_states_microvolt_per_K": {"300 K": [-630, -432, -239, -77], "600 K": [-717, -519, -322, -136], "900 K": [-770, -572, -374, -184]}, "conductivity_over_relaxation_time_1e18_per_ohm_m_s": {"300 K": [0.013, 0.13, 1.3, 12], "600 K": [0.012, 0.12, 1.2, 11], "900 K": [0.01, 0.1, 1.0, 10]}, "fermi_level_above_the_conduction_band_bottom_eV": {"300 K": [-0.14, -0.08, -0.02, 0.07], "600 K": [-0.34, -0.22, -0.1, 0.04], "900 K": [-0.56, -0.38, -0.2, -0.01]}, "conductivity_mass_in_electron_masses": {"300 K": [2.2, 2.2, 2.2, 2.3], "600 K": [2.4, 2.4, 2.4, 2.5], "900 K": [2.7, 2.7, 2.7, 2.8]}, "seebeck_mass_in_electron_masses": {"300 K": [4.3, 4.3, 4.3, 4.4], "600 K": [4.5, 4.5, 4.5, 4.5], "900 K": [4.6, 4.6, 4.6, 4.6]}, "highest_power_factor_over_relaxation_time_1e10_W_per_m_K2_s": {"300 K": 17, "600 K": 42, "900 K": 59}, "doping_at_that_power_factor_per_cm3": {"300 K": 7e+20, "600 K": 1e+21, "900 K": 1e+21}, "seebeck_coefficient_at_that_power_factor_microvolt_per_K": {"300 K": -137, "600 K": -193, "900 K": -243}, "gap_of_these_bands_eV": 6.29}, "structure": {"cell": {"a": 5.382}, "sites": [["Y", "4a", 0, 0, 0], ["O", "4c", 0.25, 0.25, 0.25], ["F", "4d", 0.75, 0.75, 0.75]], "relaxed_in": "r²SCAN", "starting_structure": "a calculated one from the Materials Project"}, "ground_state": {"method": "r²SCAN", "program": "dft", "energy_above_hull_meV_per_atom": 47, "magnetic_order": "none"}, "notes_on_the_results": {"notes": ["The bands have a gap of 6.29 eV, against a gap of 6.31 eV without spin–orbit coupling.", "Within 0.3 eV of their bottom, the conduction bands have minima at X (3 valleys). Valleys with a barrier of under 15 meV between them count as one.", "The highest power factor is sought among the dopings of 10¹⁷ to 10²¹ per cm³ that give the coefficient the carriers' own sign, and leave the Fermi level within 0.5 eV of the gap. At 600 and 900 K it is still rising at one of those limits.", "The remaining notes are on the crystal's structure and ground state.", "The crystal lies 47 meV per atom above another structure of this formula, a measured one (COD 2106385) in space group R-3m."]}, "run_times": {"this_property": ["r²SCAN+SOC single point with band energies, 2 runs (3 atoms, 6×6×6 k-mesh): 6 s (bands at 45 k-points) and 11 s (bands at 171 k-points) on 4 vCPUs (AMD EPYC).", "BoltzTraP2, band interpolation and Boltzmann transport (3 atoms, 12 bands, 184 irreducible k-points): 20 s on 4 vCPUs (Intel Xeon).", "BoltzTraP2, band interpolation and search for valleys (3 atoms, 12 bands, 184 irreducible k-points): 6 s on 4 vCPUs (Intel Xeon).", "Together these used 2.9 vCPU-minutes."]}}